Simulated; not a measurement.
{"formula": "CsMg2In2Cl7", "space_group": "R32", "property": "relaxed structure and formation energy", "method": {"name": "r²SCAN+rVV10", "program": "dft"}, "notes": ["A learned potential took the relaxation's first steps, and DFT finished it. No distortion of lower symmetry was looked for, except any that an order of spins or orbitals brings, so the crystal may be unstable against one.", "The hull is built from a list of measured and predicted phases of these elements, in the same method. Most of those were relaxed by a learned potential and then loosely by DFT, which in a few left the potential's cell as it was.", "A label such as Cl1 counts that element's sites, in the structure's order.", "The formation energy is relative to bcc Cs, hcp Mg, fcc In and Cl₂ molecules.", "Our list of phases has no other structure of this formula, so none was compared.", "The gap of a halide in r²SCAN+rVV10 is typically 25 to 35% too narrow, by our tests."], "values": {"formation_energy_eV_per_atom": -1.755, "energy_above_hull_meV_per_atom": 120, "cohesive_energy_eV_per_atom": 3.33, "band_gap_eV": 3.52, "gap_is_direct": false, "least_direct_gap_eV": 3.83, "density_g_per_cm3": 2.56, "volume_Å3_per_atom": 35.69, "magnetic_order": "none", "dimensions_of_bonding": 3, "is_polar": false, "nearest_neighbours_Å": {"Mg–Cl": 2.32, "In–Cl": 2.82, "Cs–Cl": 3.44}, "neighbours": {"Cs": "6 Cl at 3.44 Å [CsCl₆ trigonal prism]", "Mg": "4 Cl (3 at 2.32 and 1 at 2.36 Å) [MgCl₄ tetrahedron, angles 106 to 113°]", "In": "3 Cl at 2.82 Å [InCl₃ trigonal pyramid]", "Cl1": "2 Mg at 2.36 Å (180° apart)", "Cl2": "1 Mg at 2.32 Å, 1 In at 2.82 Å and 1 Cs at 3.44 Å"}, "lowest_mixture_of_other_formulas": [{"formula": "CsMgCl3", "space_group": "P6_3/mmc", "share_of_atoms": 0.417, "formation_energy_eV_per_atom": -2.352, "structure_is_from": "the Materials Project"}, {"formula": "MgInCl3", "space_group": "Pnma", "share_of_atoms": 0.417, "formation_energy_eV_per_atom": -1.744, "structure_is_by_analogy": true}, {"formula": "In7Cl9", "space_group": "Pa-3", "share_of_atoms": 0.148, "formation_energy_eV_per_atom": -1.137, "structure_is_from": "the Materials Project"}, {"formula": "In", "share_of_atoms": 0.018}], "energy_above_that_mixture_meV_per_atom": 120}, "structure": {"cell": {"a": 6.976, "c": 30.487}, "sites": [["Cs", "3a", 0, 0, 0], ["Mg", "6c", 0, 0, 0.4226], ["In", "6c", 0, 0, 0.2023], ["Cl", "3b", 0, 0, 0.5], ["Cl", "18f", 0.0135, 0.3989, 0.9315]], "relaxed_in": "r²SCAN+rVV10", "before_relaxation": {"source": "a calculated one from the Alexandria database", "space_group": "R32", "cell": {"a": 7.198, "c": 31.972}, "sites": [["Cs", "3a", 0, 0, 0], ["Mg", "6c", 0, 0, 0.425], ["In", "6c", 0, 0, 0.2066], ["Cl", "3b", 0, 0, 0.5], ["Cl", "18f", 0, 0.3847, 0.9298]]}}, "notes_on_the_results": {"notes": ["Through its 4 Cl, Mg shares corners with 1 Mg (Mg–Cl–Mg 180°) and 3 In. Through its 3 Cl, In shares corners with 3 Mg. That count leaves out Cs.", "No moments survive from a start with parallel spins.", "The band gap is indirect, from Γ to a point near k = (0.33, 0.33, 0). The least direct gap lies at a point near k = (0.29, 0.33, 0.92). Here k is in the reciprocal axes of the conventional cell."], "on_the_method": {"known_error": "On compounds with a large volume per atom in our tests, it missed measured formation enthalpies by 0.06 eV per atom and volumes by 1.7% on average. Its competing phases and elements may have used any of our builds. Put on one zero, their energies agreed within 0.13 meV per atom in nine of ten, but about one magnetic run in fifty ended in another state."}}, "run_times": {"relaxation_and_ground_state": ["The learned potential PET-MAD, first guess at the structure, which DFT may not use (12 atoms): 19 s on 4 vCPUs (AMD EPYC).", "r²SCAN+rVV10 single point (12 atoms, 25 k-points, spin-polarised): 23 s on 4 vCPUs (Intel Xeon).", "r²SCAN+rVV10 relaxation (12 atoms, 25 k-points, 9 steps): 44 s on 4 vCPUs (Intel Xeon).", "r²SCAN+rVV10 relaxation (12 atoms, 108 k-points, 2 steps): 16 s on 16 vCPUs (Intel Xeon).", "r²SCAN+rVV10 single point with band energies, 2 runs (12 atoms, 25 k-points): 10 s (bands at 33 k-points) and 14 s (bands at 40 k-points) on 16 vCPUs (Intel Xeon).", "r²SCAN+rVV10 single point with band energies (12 atoms, 25 k-points, bands at 16 k-points): 24 s on 4 vCPUs (Intel Xeon).", "Together these used 18 vCPU-minutes."]}}